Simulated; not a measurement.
{"subject": "A step of wet etching: the Si–O bond of Si(OH)₃–OSi(CH₃)₃, attacked in water by OH⁻, with 3 further water molecules", "context": "The cluster is a free molecule that stands for one site of a silylated oxide or low-k film, with no lattice to hold it. The etchant is met in TMAH, KOH and ammonia baths. Clusters and etchants are crossed systematically, so this needn't be a workable etch, and one step's rate isn't a film's etch rate.", "cluster_smiles": "C[Si](C)(C)[O:2][Si:1](O)(O)O", "etchant_smiles": "[OH-:3]", "numbered_atoms": "1 is the centre, 2 leaves it, and 3 or an atom like it attacks. Protons on N, O, S and halogens are free to move, so the names are of the starting forms.", "total_charge": -1, "method": {"search": "A learned potential (OrbMol-v2), with a correction for the solvent that we fitted to DFT, searched at random for the complexes, intermediates and saddles, with protons passing directly or by way of the other molecules. It kept only paths on which the named etchant breaks the named bond, though a water may bind the centre too, and which leave the cluster's other bonds whole. So an attack by another of the molecules, on another bond or on a capping group may be faster. Most of that search ran on a quicker network that we taught to copy the potential, which then refined the lowest. All structures are closed shells, so no path by way of radicals, or of the solid's own electrons and holes, was searched.", "structures_and_vibrations": "B3LYP-D4 in PySCF, in a C-PCM continuum of water with SMD's radii (but at least 2 Å for metals), then converged the lowest candidates, followed each saddle downhill to both its ends by relaxations in short steps, and gave the vibrations, by differences of its forces. Its basis is def2-SVP on H to F, and def2-TZVP on heavier atoms without the main groups' f functions, with diffuse functions on N, chalcogens and halogens. Every structure, vibration and energy here is from DFT or beyond. ", "energies": "Final energies are single points by PySCF, in the def2-TZVPD basis with density fitting, in SMD's continuum of water at 25 °C, with SMD18's radii for Br and I and at least 2 Å for each metal. Elements past Kr have def2's scalar-relativistic core potentials, and there is no other relativity, no spin–orbit coupling and no counterpoise correction. The second continuum is C-PCM, with 1.2 times the van der Waals radii (1.32 Å for H, and at least 2.4 Å for metals) and no surface tensions. The values in a vacuum are on the same structures. There most ions with two or more negative charges don't bind their last electrons, which only the basis holds in. CCSD(T) is a composite estimate of its basis limit in a vacuum, with ωB97M-V's solvation energy added: Hartree–Fock in quadruple zeta, MP2's correlation extrapolated from triple and quadruple zeta (both by PySCF), and Psi4's DLPNO-CCSD(T) less its local MP2 in triple zeta, with its normal cut-offs, but for a tight one on pairs and looser ones on triples. The bases are jun-cc-pV(n+d)Z for H, B to F and Al to Cl, cc-pwCVnZ for the d block, and aug-cc-pwCVnZ less its highest diffuse shell for the heavier p block, with core potentials from Cu on. The d block's outer cores and the heavier p block's d shells are correlated, and other cores are frozen. On 14 small reactions of ours, the local approximation was 0.014 eV (0.6% of their mean size) from canonical CCSD(T) on average, and at most 0.04 eV (3%), and bound every complex a little too weakly.", "charges_and_bond_orders": "Charges, Wiberg's bond orders (both in intrinsic atomic orbitals) and frontier levels are ωB97M-V's in SMD. Atoms are numbered by their lines in that point's own structure, and angles are in degrees.", "free_energies": "A free energy adds to each method's energy the zero-point and thermal terms of a rigid rotor and harmonic oscillator, with Grimme's free-rotor entropy for soft modes, at 1 mol/L. Each state is the lowest arrangement that was found for it, with no symmetry number or entropy of conformers, so values are for one bond. Changes of conformer and of hydrogen bonds, the moves of protons away from an intermediate's centre or within the reactants' and products' complexes, and a metal's uptake of water are all taken to be fast.", "barriers_and_rates": "The barrier is the largest rise in free energy along the path, from the separate reactants, their complex, or any intermediate that is reached before that rise's top. B3LYP-D4, with estimated thermal terms, judges which minima off the path are so reached. But where such a minimum seemed deep enough to raise the barrier, and its way in lay within about 30 kJ/mol of that top, ωB97M-V at 25 °C settles it for all methods. Every method's barrier is along the path that is lowest by ωB97M-V, which needn't be its own lowest. Rates are Eyring's, with no tunnelling or recrossing. The continuum is that of pure water at 25 °C at every temperature, which is a rough stand-in for a hot or concentrated bath, and its own entropy is counted in the energy. Bringing molecules together costs a gas's entropy here, so a barrier from the separate reactants probably grows too fast with temperature, by roughly 15 kJ/mol in 100 K, and these rates give no reliable activation energy."}, "known_errors": "These calculations missed their check against measurements, in every method. On 31 measured rates of molecules in water, ωB97M-V's barriers are 13 kJ/mol (17%) off on average, which is over a hundredfold in rate. It orders 49 of 53 clearly different pairs of molecules' rates rightly, but its differences are about as far off as the measured ones are large. Against 19 etch rates of Si, Ge and their compounds, each taken as one site's barrier, it's 27 kJ/mol (30%) off, and orders only 16 of 21 clear pairs rightly, so it doesn't predict selectivities. Its 22 activation energies are 30 kJ/mol (51%) too low on average. No molecule tested an oxidation, fluoride's attack on Si, or any bond of Si or Ge but Si–O, and nothing tested HfO₂, ZrO₂, a low-k film or any III–V compound but AlN. For Si–O bonds, ωB97M-V's barriers are 13 kJ/mol (19%) too high on average for four methylsiloxanes with H₃O⁺ and OH⁻, but 30 (30%) too low against six etch rates of silica. Water's own path also runs in such a bath, so a barrier above water's doesn't mean that this etchant slows the step. In our own tests, three new searches in place of the one, with an earlier and less thorough way of following them up, moved 102 barriers by 4 kJ/mol (6%) on average, 13 of them by over 10, and by at most 26. Converging and vibrating the structures again in a triple-zeta basis on every atom moved 21 smaller cases' barriers by 1.2 kJ/mol (1.4%) on average, and by at most 4. The forces leave out the grid's response. Adding it, on a finer grid, moved 34 structures' free energies by 0.3 kJ/mol on average (0.4% of a typical barrier), and by at most 3.", "separate_reactants": {"about": "The zero of every level is the cluster alone at 1 mol/L, and the etchant together with its waters at 1 mol/L, each in the continuum.", "cluster": {"centre": "Si6", "centre's_charge": 1.96, "centre's_neighbours": [{"atoms": "Si6–O5", "group": "O(Si), which leaves", "length_ang": 1.61, "bond_order": 0.76, "charge": -1.01, "hydrogen_bonds_accepted": 0}, {"atoms": "Si6–O7", "group": "OH", "length_ang": 1.638, "bond_order": 0.74, "charge": -0.92, "hydrogen_bonds_accepted": 0, "angle_from_the_leaving_atom": 113}, {"atoms": "Si6–O8", "group": "OH", "length_ang": 1.643, "bond_order": 0.73, "charge": -0.92, "hydrogen_bonds_accepted": 0, "angle_from_the_leaving_atom": 106}, {"atoms": "Si6–O9", "group": "OH", "length_ang": 1.637, "bond_order": 0.75, "charge": -0.92, "hydrogen_bonds_accepted": 0, "angle_from_the_leaving_atom": 112}], "highest_filled_eV": -10.325, "lowest_empty_eV": 0.655, "imaginary_modes_counted_as_real_per_cm": ["32i"]}, "etchant_with_its_waters": {"molecules": "OH⁻ + 3 H₂O", "highest_filled_eV": -9.85}}, "mechanism": "associative: the centre takes a new group, and the bond breaks afterwards", "lowest_path_found": [{"point": "the reactants' complex", "molecules": "Si₂C₃H₁₁O₄⁻ + 4 H₂O", "free_energy_at_25_C_kJ_per_mol": {"ωB97M-V": -8.9, "PBE0-D3(BJ)": -11.2, "r²SCAN-D4": -14.6, "LC-ωPBE-D3(BJ)": -3.9, "ωB97M-V in C-PCM": -7.8}, "energy_without_thermal_terms_by_ωB97M-V_kJ_per_mol": -89.7, "centre": "Si6", "centre's_charge": 1.86, "centre's_neighbours": [{"atoms": "Si6–O5", "group": "O(Si), which leaves", "length_ang": 1.652, "bond_order": 0.68, "charge": -1.02, "hydrogen_bonds_accepted": 0}, {"atoms": "Si6–O7", "group": "O", "length_ang": 1.594, "bond_order": 0.93, "charge": -1.08, "hydrogen_bonds_accepted": 2, "angle_from_the_leaving_atom": 112}, {"atoms": "Si6–O8", "group": "OH", "length_ang": 1.655, "bond_order": 0.72, "charge": -0.95, "hydrogen_bonds_accepted": 0, "angle_from_the_leaving_atom": 108}, {"atoms": "Si6–O9", "group": "OH", "length_ang": 1.656, "bond_order": 0.72, "charge": -0.95, "hydrogen_bonds_accepted": 0, "angle_from_the_leaving_atom": 107}]}, {"point": "saddle 1", "what": "Between the two ends of its descents, Si6–O10 forms.", "unstable_mode_per_cm": "197i", "that_mode_mostly_changes": ["Si6–O10"], "free_energy_at_25_C_kJ_per_mol": {"ωB97M-V": 40.9, "PBE0-D3(BJ)": 47.8, "r²SCAN-D4": 37.3, "LC-ωPBE-D3(BJ)": 51.3, "ωB97M-V in C-PCM": 38.0}, "energy_without_thermal_terms_by_ωB97M-V_kJ_per_mol": -38.7, "centre": "Si6", "centre's_charge": 1.88, "centre's_neighbours": [{"atoms": "Si6–O5", "group": "O(Si), which leaves", "length_ang": 1.661, "bond_order": 0.66, "charge": -1.02, "hydrogen_bonds_accepted": 0}, {"atoms": "Si6–O7", "group": "OH", "length_ang": 1.664, "bond_order": 0.71, "charge": -0.92, "hydrogen_bonds_accepted": 0, "angle_from_the_leaving_atom": 97}, {"atoms": "Si6–O8", "group": "OH", "length_ang": 1.65, "bond_order": 0.73, "charge": -0.93, "hydrogen_bonds_accepted": 0, "angle_from_the_leaving_atom": 99}, {"atoms": "Si6–O9", "group": "OH", "length_ang": 1.665, "bond_order": 0.71, "charge": -0.92, "hydrogen_bonds_accepted": 0, "angle_from_the_leaving_atom": 99}, {"atoms": "Si6–O10", "group": "OH", "length_ang": 2.325, "bond_order": 0.23, "charge": -0.89, "hydrogen_bonds_accepted": 2, "angle_from_the_leaving_atom": 177}]}, {"point": "intermediate 1", "what": "an adduct", "molecules": "Si₂C₃H₁₃O₅⁻ + 3 H₂O", "free_energy_at_25_C_kJ_per_mol": {"ωB97M-V": 24.1, "PBE0-D3(BJ)": 33.2, "r²SCAN-D4": 25.9, "LC-ωPBE-D3(BJ)": 31.1, "ωB97M-V in C-PCM": 28.8}, "energy_without_thermal_terms_by_ωB97M-V_kJ_per_mol": -65.6, "centre": "Si6", "centre's_charge": 1.85, "centre's_neighbours": [{"atoms": "Si6–O5", "group": "O(Si), which leaves", "length_ang": 1.684, "bond_order": 0.62, "charge": -1.0, "hydrogen_bonds_accepted": 1}, {"atoms": "Si6–O7", "group": "OH", "length_ang": 1.707, "bond_order": 0.66, "charge": -0.89, "hydrogen_bonds_accepted": 1, "angle_from_the_leaving_atom": 120}, {"atoms": "Si6–O8", "group": "OH", "length_ang": 1.762, "bond_order": 0.58, "charge": -0.97, "hydrogen_bonds_accepted": 0, "angle_from_the_leaving_atom": 94}, {"atoms": "Si6–O9", "group": "OH", "length_ang": 1.698, "bond_order": 0.68, "charge": -0.93, "hydrogen_bonds_accepted": 0, "angle_from_the_leaving_atom": 116}, {"atoms": "Si6–O10", "group": "OH", "length_ang": 1.794, "bond_order": 0.53, "charge": -0.9, "hydrogen_bonds_accepted": 1, "angle_from_the_leaving_atom": 89}]}, {"point": "saddle 2", "what": "Between the two ends of its descents, Si6–O5 breaks.", "unstable_mode_per_cm": "175i", "that_mode_mostly_changes": ["O5–Si6"], "free_energy_at_25_C_kJ_per_mol": {"ωB97M-V": 39.1, "PBE0-D3(BJ)": 46.5, "r²SCAN-D4": 36.6, "LC-ωPBE-D3(BJ)": 48.4, "ωB97M-V in C-PCM": 40.9}, "energy_without_thermal_terms_by_ωB97M-V_kJ_per_mol": -44.1, "centre": "Si6", "centre's_charge": 1.88, "centre's_neighbours": [{"atoms": "Si6–O5", "group": "O(Si), which leaves", "length_ang": 2.268, "bond_order": 0.25, "charge": -1.01, "hydrogen_bonds_accepted": 2}, {"atoms": "Si6–O7", "group": "OH", "length_ang": 1.69, "bond_order": 0.65, "charge": -0.95, "hydrogen_bonds_accepted": 0, "angle_from_the_leaving_atom": 175}, {"atoms": "Si6–O8", "group": "OH", "length_ang": 1.654, "bond_order": 0.73, "charge": -0.93, "hydrogen_bonds_accepted": 0, "angle_from_the_leaving_atom": 84}, {"atoms": "Si6–O9", "group": "OH", "length_ang": 1.662, "bond_order": 0.71, "charge": -0.91, "hydrogen_bonds_accepted": 0, "angle_from_the_leaving_atom": 84}, {"atoms": "Si6–O11", "group": "OH", "length_ang": 1.659, "bond_order": 0.72, "charge": -0.91, "hydrogen_bonds_accepted": 0, "angle_from_the_leaving_atom": 82}], "other_imaginary_modes_counted_as_real_per_cm": ["17i"]}, {"point": "the products' complex", "molecules": "SiC₃H₉O⁻ + SiH₄O₄ + 3 H₂O", "free_energy_at_25_C_kJ_per_mol": {"ωB97M-V": 6.2, "PBE0-D3(BJ)": 1.0, "r²SCAN-D4": -6.7, "LC-ωPBE-D3(BJ)": 12.6, "ωB97M-V in C-PCM": -0.1}, "energy_without_thermal_terms_by_ωB97M-V_kJ_per_mol": -73.7, "centre": "Si6", "centre's_charge": 1.93, "centre's_neighbours": [{"atoms": "Si6–O5", "group": "O(Si), which leaves", "length_ang": 3.567, "bond_order": 0, "charge": -0.99, "hydrogen_bonds_accepted": 3}, {"atoms": "Si6–O7", "group": "OH", "length_ang": 1.642, "bond_order": 0.74, "charge": -0.92, "hydrogen_bonds_accepted": 0}, {"atoms": "Si6–O8", "group": "OH", "length_ang": 1.645, "bond_order": 0.74, "charge": -0.96, "hydrogen_bonds_accepted": 0}, {"atoms": "Si6–O9", "group": "OH", "length_ang": 1.64, "bond_order": 0.74, "charge": -0.95, "hydrogen_bonds_accepted": 0}, {"atoms": "Si6–O11", "group": "OH", "length_ang": 1.625, "bond_order": 0.79, "charge": -0.98, "hydrogen_bonds_accepted": 0}]}], "barrier": {"at_25_C_kJ_per_mol": {"ωB97M-V": 49.8, "PBE0-D3(BJ)": 59.0, "r²SCAN-D4": 51.9, "LC-ωPBE-D3(BJ)": 55.2, "ωB97M-V in C-PCM": 48.7}, "range_over_the_methods_kJ_per_mol": 10.3, "that_range_as_percent_of_ωB97M-V's_barrier": 21, "by_ωB97M-V_it_runs": "from the reactants' complex to saddle 1", "its_parts_by_ωB97M-V_kJ_per_mol": {"energy_in_a_vacuum": 23.0, "the_continuum": 28.0, "zero_point_energy": -2.6, "thermal_enthalpy": -1.8, "minus_T_times_entropy": 3.2}, "the_same_rise_by_the_structures'_B3LYP-D4_kJ_per_mol": 69.9}, "rates": [{"celsius": 25, "barrier_by_ωB97M-V_kJ_per_mol": 49.8, "log10_of_the_rate_per_second_with_1_mol_per_L_of_etchant": {"ωB97M-V": 4.1, "PBE0-D3(BJ)": 2.5, "r²SCAN-D4": 3.7, "LC-ωPBE-D3(BJ)": 3.1, "ωB97M-V in C-PCM": 4.3}, "log10_of_the_dilute_rate_constant_from_the_separate_reactants_by_ωB97M-V_L_per_mol_s": 5.6}, {"celsius": 80, "barrier_by_ωB97M-V_kJ_per_mol": 52.9, "log10_of_the_rate_per_second_with_1_mol_per_L_of_etchant": {"ωB97M-V": 5.0, "PBE0-D3(BJ)": 4.0, "r²SCAN-D4": 5.1, "LC-ωPBE-D3(BJ)": 3.5, "ωB97M-V in C-PCM": 5.1}}], "net_reaction": {"about": "That bond's reaction with the neutral reagent, between separate molecules in the continuum with no explicit water, each at 1 mol/L but for water, which is pure. Against eight measured equilibria, ωB97M-V's net reactions are 28 kJ/mol (109%) too favourable for the four in which HF replaces a borate's OH, and 6 (47%) off on average for the rest.", "smiles": "C[Si](C)(C)O[Si](O)(O)O + O >> C[Si](C)(C)O + O[Si](O)(O)O", "free_energy_at_25_C_kJ_per_mol": {"ωB97M-V": 5.7, "PBE0-D3(BJ)": 6.3, "r²SCAN-D4": 4.5, "LC-ωPBE-D3(BJ)": 8.5, "CCSD(T)": 6.8, "ωB97M-V in C-PCM": 5.8}, "energy_without_thermal_terms_by_ωB97M-V_kJ_per_mol": 23.9}, "starts_in_the_search": 9458, "series": ["Si(OH)₃ bound to another Si through O, in which what changes is the group that leaves", "Si(OH)₃–OSi(CH₃)₃ with each etchant"], "structures_ang": {"the separate cluster": ["C 0.528 1.488 2.069", "Si 0.647 0.422 0.548", "C 1.447 1.340 -0.864", "C 1.530 -1.180 0.903", "O -0.928 0.057 0.106", "Si -1.859 -0.747 -0.932", "O -2.754 -1.910 -0.203", "O -0.844 -1.360 -2.069", "O -3.027 0.198 -1.583", "H 0.018 0.955 2.888", "H -0.031 2.415 1.860", "H 1.535 1.771 2.421", "H 0.890 2.262 -1.099", "H 1.481 0.718 -1.773", "H 2.481 1.623 -0.605", "H 1.024 -1.739 1.708", "H 1.561 -1.822 0.007", "H 2.569 -0.990 1.221", "H -2.290 -2.606 0.285", "H -1.220 -1.874 -2.798", "H -2.757 0.979 -2.088"], "the reactants' complex": ["C 0.379 1.303 3.132", "Si 0.598 0.484 1.469", "C 0.905 -1.346 1.684", "C 2.004 1.278 0.530", "O -0.818 0.719 0.634", "Si -1.513 0.360 -0.822", "O -0.602 -0.630 -1.677", "O -1.848 1.791 -1.584", "O -3.030 -0.224 -0.501", "O -0.742 -3.160 -1.126", "O 1.284 0.358 -3.147", "O 0.531 2.888 -2.482", "O -2.694 -2.702 0.714", "H 0.168 2.379 3.020", "H 1.294 1.198 3.740", "H -0.455 0.848 3.692", "H 1.778 -1.519 2.337", "H 1.102 -1.835 0.717", "H 0.033 -1.839 2.145", "H 2.953 1.175 1.083", "H 1.816 2.354 0.377", "H 2.135 0.811 -0.459", "H -0.645 -2.172 -1.353", "H -1.049 2.269 -1.910", "H -3.025 -1.094 -0.037", "H 0.097 -3.408 -0.710", "H 1.069 0.151 -4.069", "H 0.542 -0.066 -2.593", "H 0.896 2.010 -2.769", "H 1.056 3.131 -1.704", "H -1.957 -2.965 0.102", "H -2.262 -2.547 1.568"], "saddle 1": ["C 0.499 0.432 -2.898", "Si 0.929 1.822 -1.723", "C 2.785 2.027 -1.623", "C 0.142 3.417 -2.294", "O 0.330 1.499 -0.216", "Si 0.089 0.217 0.811", "O -0.033 1.105 2.213", "O -1.306 -0.386 0.168", "O 1.496 -0.620 0.504", "O -0.176 -1.526 2.327", "O -2.945 -2.649 0.939", "O -0.403 -3.815 1.117", "O -2.510 -1.522 3.460", "H 0.878 0.651 -3.911", "H 0.943 -0.521 -2.569", "H -0.593 0.294 -2.966", "H 3.271 1.097 -1.287", "H 3.055 2.828 -0.914", "H 3.202 2.293 -2.609", "H 0.513 3.701 -3.294", "H 0.374 4.243 -1.600", "H -0.954 3.320 -2.354", "H -0.233 0.535 2.970", "H -1.740 -1.171 0.553", "H 1.525 -1.454 0.997", "H 0.538 -1.546 2.981", "H -2.973 -2.304 1.860", "H -1.568 -1.478 3.071", "H 0.062 -3.738 0.271", "H -0.240 -2.928 1.593", "H -2.143 -3.219 0.931", "H -2.815 -0.603 3.491"], "intermediate 1": ["C 0.560 -2.965 -0.625", "Si 0.141 -1.206 -1.100", "C -1.457 -1.139 -2.061", "C 1.531 -0.468 -2.107", "O -0.097 -0.325 0.286", "Si 0.867 0.244 1.544", "O 0.217 1.346 2.675", "O 0.403 -1.053 2.643", "O 2.475 -0.297 1.566", "O 1.315 1.658 0.535", "O -0.597 2.742 -0.956", "O -2.770 0.306 0.896", "O -1.809 2.919 1.590", "H -0.244 -3.409 -0.014", "H 0.697 -3.595 -1.519", "H 1.493 -3.001 -0.038", "H -1.730 -0.096 -2.295", "H -1.358 -1.686 -3.014", "H -2.287 -1.591 -1.495", "H 1.692 -1.058 -3.024", "H 2.476 -0.458 -1.539", "H 1.301 0.568 -2.403", "H -0.136 0.892 3.455", "H 0.575 -1.930 2.275", "H 3.035 0.231 0.980", "H 1.697 2.382 1.050", "H -1.071 2.026 -1.405", "H 0.132 2.287 -0.440", "H -1.866 0.010 0.653", "H -2.624 1.233 1.178", "H -1.483 2.999 0.666", "H -1.077 2.435 2.041"], "saddle 2": ["C -1.086 0.018 -2.662", "Si -1.207 0.353 -0.816", "C -2.798 -0.408 -0.172", "C -1.264 2.212 -0.556", "O 0.094 -0.259 -0.021", "Si 0.884 -2.336 0.430", "O 1.350 -3.909 0.837", "O 2.254 -1.534 0.893", "O 0.697 -2.563 -1.206", "O 2.391 0.967 -0.477", "O -0.428 -2.359 1.446", "O 0.297 0.943 2.361", "O 2.079 2.871 1.614", "H -1.163 -1.057 -2.898", "H -0.134 0.392 -3.075", "H -1.906 0.528 -3.197", "H -3.675 0.031 -0.679", "H -2.820 -1.497 -0.345", "H -2.918 -0.235 0.911", "H -2.111 2.663 -1.101", "H -0.337 2.688 -0.917", "H -1.377 2.462 0.512", "H 2.162 -4.209 0.408", "H 2.392 -0.635 0.530", "H 0.493 -1.748 -1.686", "H 2.402 1.692 0.183", "H 1.462 0.601 -0.411", "H -0.917 -1.525 1.424", "H 0.225 0.467 1.481", "H 0.690 0.297 2.966", "H 2.822 2.886 2.236", "H 1.446 2.205 1.987"], "the products' complex": ["C 2.266 0.480 -1.959", "Si 0.624 -0.417 -1.774", "C 0.957 -2.258 -1.605", "C -0.405 -0.125 -3.318", "O -0.166 0.137 -0.452", "Si -0.487 -0.863 2.957", "O -0.522 -2.095 4.041", "O 0.985 -0.135 3.040", "O -1.670 0.140 3.492", "O -2.503 1.275 -0.460", "O -0.769 -1.428 1.460", "O -1.722 2.379 1.949", "O 0.918 1.820 1.160", "H 2.113 1.568 -2.066", "H 2.907 0.316 -1.076", "H 2.818 0.128 -2.847", "H 1.494 -2.651 -2.485", "H 1.570 -2.469 -0.713", "H 0.015 -2.824 -1.506", "H -0.608 0.950 -3.461", "H 0.113 -0.493 -4.220", "H -1.376 -0.644 -3.251", "H 0.023 -2.874 3.856", "H 1.120 0.612 2.403", "H -1.762 0.989 2.983", "H -3.157 0.569 -0.350", "H -1.609 0.800 -0.518", "H -0.513 -0.823 0.661", "H -2.119 2.035 1.111", "H -0.764 2.416 1.737", "H 0.552 1.196 0.436", "H 1.673 2.286 0.775"]}, "run_times": ["search by a learned potential (OrbMol-v2) plus a model of solvation (32 atoms): 1,052 s on 32 vCPUs (AMD EPYC).", "convergence of saddles, with the descents to their ends, by B3LYP-D4 in C-PCM water, in PySCF, 2 runs (32 atoms): 785 to 998 s each on 16 vCPUs (AMD EPYC, Intel Xeon).", "relaxation of the lowest candidates by B3LYP-D4 in C-PCM water, in PySCF, 3 runs (32 atoms): 435 to 528 s each on 16 vCPUs (AMD EPYC).", "vibrations by B3LYP-D4 in C-PCM water, in PySCF, 5 runs (32 atoms): 643 to 963 s each on 32 vCPUs (AMD EPYC, Intel Xeon).", "search by a learned potential (OrbMol-v2) plus a model of solvation, 3 runs (11 to 21 atoms): 20 to 305 s each on 16 vCPUs (AMD EPYC, Intel Xeon).", "relaxation of the lowest candidates by B3LYP-D4 in C-PCM water, in PySCF (21 atoms): 327 s on 8 vCPUs (AMD EPYC).", "vibrations by B3LYP-D4 in C-PCM water, in PySCF (21 atoms): 338 s on 16 vCPUs (AMD EPYC).", "relaxation of the lowest candidates by B3LYP-D4 in C-PCM water, in PySCF, 4 runs (3 to 15 atoms): 17 to 108 s each on 4 vCPUs (AMD EPYC).", "vibrations by B3LYP-D4 in C-PCM water, in PySCF, 4 runs (3 to 15 atoms): 7 to 264 s each on 4 vCPUs (AMD EPYC).", "search by a learned potential (OrbMol-v2) plus a model of solvation, 2 runs (3 to 9 atoms): 10 to 208 s each on 4 vCPUs (AMD EPYC).", "def2-TZVPD single points in PySCF, in four functionals in SMD water, and in ωB97M-V also in C-PCM and a vacuum, 5 runs (32 atoms): 638 to 900 s each on 8 vCPUs (AMD EPYC).", "def2-TZVPD single points in PySCF, in four functionals in SMD water, and in ωB97M-V also in C-PCM and a vacuum, 5 runs (3 to 21 atoms): 18 to 441 s each on 4 vCPUs (AMD EPYC, Intel Xeon)."]}